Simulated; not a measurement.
{"formula": "CeS", "space_group": "Fm-3m", "property": "the elastic constants, and the bulk, shear and Young's moduli", "method": {"name": "small strains, starting from the crystal as relaxed in r²SCAN+D3", "program": "our DFT code", "run_in": "r²SCAN+D3", "as_run": ["Our DFT code strained the relaxed crystal, in r²SCAN+D3."], "in_general": "The cell is strained slightly along each independent direction, its atoms are relaxed, and the elastic constants are read from the stresses, in the ground state's own method and magnetic order. The moduli are Hill's means for a dense polycrystal at 0 K. They say how a perfect crystal gives at first, and nothing of when it yields or breaks. Our DFT code, VASP or ABINIT gives the forces and stresses, and our own scripts fit the constants to them. Outside our DFT code they also relax the atoms, and they correct VASP's stress for its cutoff.", "caveats": ["The ground state's runs didn't search the filling of the open d or f shell, so a state of lower energy, perhaps with a gap, may have been missed."]}, "notes": ["Our DFT code strained the relaxed crystal, in r²SCAN+D3."], "caution": "Some of these results are doubtful; see the notes after them.", "structure": {"cell": {"a": 5.775}, "sites": [["Ce", "4a", 0, 0, 0], ["S", "4b", 0.5, 0.5, 0.5]], "relaxed_in": "r²SCAN+D3", "starting_structure": "a measured one from the Crystallography Open Database"}, "values": {"bulk_modulus_in_GPa": 77, "shear_modulus_in_GPa": 46, "Young's_modulus_in_GPa": 116}, "notes_on_the_results": {"notes": ["Elastic constants in GPa (atoms relaxed under strains of about 2%, averaged over magnetic domains): C₁₁ = 208, C₁₂ = 12.3, C₄₄ = 26.7.", "A polycrystal, by Hill's mean: bulk modulus 77.4 GPa, shear modulus 46.3 GPa, Young's modulus 116 GPa, Poisson's ratio 0.25. The crystal is so anisotropic that the mean is only a rough guide, since Reuss's and Voigt's bounds put the shear modulus between 37.6 and 55.1 GPa."]}, "run_times": {"this_calculation": ["Our DFT code, r²SCAN+D3 relaxation in a fixed cell for the elastic constants, 5 runs (8 atoms, 12×12×12 k-mesh, spin-polarised): from 97 s (1 step) to 6.0 min (3 steps) on 16 vCPUs, summing to 17 min."]}}